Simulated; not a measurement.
{"formula": "RuIn3", "space_group": "P4_2/mnm", "property": "second-order optical susceptibility", "method": {"name": "the symmetry of the structure as r²SCAN relaxed it, within 0.03 Å", "program": "dft", "known_error": "It is exact for that structure, but the relaxation can lose a weak distortion, and can't find one that the starting structure's symmetry forbids."}, "notes": ["The remaining notes are on the crystal's structure and ground state.", "In an intermetallic compound, boride, carbide or silicide of a transition metal, the gap in r²SCAN can be too wide as well as too narrow."], "values": {"powder_d_pm_per_V": 0.0, "largest_d_with_pump_and_harmonic_polarised_alike_pm_per_V": 0.0}, "structure": {"cell": {"a": 7.022, "c": 7.297}, "sites": [["Ru", "4f", 0.156, 0.156, 0], ["In", "4c", 0, 0.5, 0], ["In", "8j", 0.3448, 0.3448, 0.2636]], "relaxed_in": "r²SCAN", "starting_structure": "a calculated one from the Materials Project"}, "ground_state": {"method": "r²SCAN", "program": "dft", "energy_above_hull_meV_per_atom": 0, "magnetic_order": "none"}, "notes_on_the_results": {"notes": ["It is zero, since the crystal has an inversion centre.", "The remaining notes are on the crystal's structure and ground state.", "The crystal's relaxation began in space group P-4n2 with 16 atoms in the primitive cell, and ended within 0.03 Å of the higher symmetry of space group P4_2/mnm."]}}